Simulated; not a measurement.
{"formula": "NbHBr6", "space_group": "P-1", "property": "relaxed structure and formation energy", "method": {"name": "r²SCAN+rVV10", "program": "dft", "known_error": "On molecular and organic crystals with hydrogen in our tests, none with a Hubbard U, it put 14 formation energies 0.1 eV per atom below their measured enthalpies, and made volumes 5% too small, on average. Its competing phases and elements may have used any of our builds. Put on one zero, their energies agreed within 0.13 meV per atom in nine of ten, but about one magnetic run in fifty ended in another state."}, "notes": ["The hull is built from a list of measured and predicted phases of these elements, in the same method. Most of those were relaxed by a learned potential and then loosely by DFT, which in a few left the potential's cell as it was.", "In our tests the cohesive energies of 22 transition metals missed by 0.4 eV per atom on average, and a compound carries its elements' errors in proportion.", "A label such as Br1 counts that element's sites, in the structure's order.", "The formation energy is relative to bcc Nb, H₂ molecules and solid Br₂.", "Our list of phases has no other structure of this formula, so none was compared.", "The gap of a halide in r²SCAN+rVV10 is typically 25 to 35% too narrow, by our tests."], "structure": {"cell": {"a": 6.552, "b": 6.509, "c": 6.416, "alpha": 101.3, "beta": 96.13, "gamma": 120.4}, "sites": [["Nb", "1a", 0, 0, 0], ["H", "1d", 0.5, 0, 0], ["Br", "2i", 0.086, 0.3914, 0.2512], ["Br", "2i", 0.2337, 0.2366, 0.7595], ["Br", "2i", 0.4025, 0.0679, 0.2238]], "relaxed_in": "r²SCAN+rVV10", "before_relaxation": {"source": "a calculated one from the Alexandria database", "space_group": "P-1", "cell": {"a": 6.845, "b": 6.931, "c": 7.264, "alpha": 105.02, "beta": 99.08, "gamma": 117.51}, "sites": [["Nb", "1a", 0, 0, 0], ["H", "1d", 0.5, 0, 0], ["Br", "2i", 0.1013, 0.3789, 0.2581], ["Br", "2i", 0.1945, 0.2141, 0.7915], ["Br", "2i", 0.4007, 0.0593, 0.1967]]}}, "values": {"formation_energy_eV_per_atom": -0.783, "energy_above_hull_meV_per_atom": 39, "cohesive_energy_eV_per_atom": 3.03, "band_gap_eV": 1.51, "gap_is_direct": false, "least_direct_gap_eV": 1.59, "density_g_per_cm3": 4.24, "volume_Å3_per_atom": 28.05, "magnetic_order": "none", "dimensions_of_bonding": 1, "is_polar": false, "nearest_neighbours_Å": {"H–Br": 1.7, "Nb–Br": 2.48}, "neighbours": {"Nb": "6 Br (4 at 2.48 and 2 at 2.64 Å) [NbBr₆ octahedron]", "H": "2 Br at 1.70 Å (180° apart)", "Br1": "1 Nb at 2.48 Å", "Br2": "1 Nb at 2.48 Å", "Br3": "1 H at 1.70 Å and 1 Nb at 2.64 Å"}, "lowest_mixture_of_other_formulas": [{"formula": "NbBr5", "space_group": "Pnma", "share_of_atoms": 0.75, "formation_energy_eV_per_atom": -1.008, "structure_is_from": "the Materials Project"}, {"formula": "HBr", "space_group": "Cmc2_1", "share_of_atoms": 0.25, "formation_energy_eV_per_atom": -0.264, "structure_is_from": "the Materials Project"}], "energy_above_that_mixture_meV_per_atom": 39}, "notes_on_the_results": {"notes": ["DFT reaches this structure both by itself and after a learned potential has taken the relaxation's first steps. No distortion of lower symmetry was looked for, except any that an order of spins or orbitals brings, so the crystal may be unstable against one.", "The strongest bonds, judged by their lengths, form chains, and the shortest contact between those is Br–Br at 3.75 Å.", "No moments survive from a start with parallel spins.", "The band gap is indirect, from a point near k = (−0.55, 0.22, 0.43) to the zone-boundary point k = (0, 0.5, 0). The least direct gap lies at a point near k = (0.05, −0.52, 0.26). Here k is in the reciprocal axes of the conventional cell."]}, "run_times": {"relaxation_and_ground_state": ["The learned potential PET-MAD, first guess at the structure, which DFT may not use (8 atoms): 17 s on 4 vCPUs (Intel Xeon).", "r²SCAN+rVV10 single point (8 atoms, 48 k-points, spin-polarised): 12 s on 4 vCPUs (Intel Xeon).", "r²SCAN+rVV10 single point (8 atoms, 48 k-points, spin-polarised): 6 s on 16 vCPUs (Intel Xeon).", "r²SCAN+rVV10 relaxation, 3 runs (8 atoms): from 5 s (3×3×3 k-mesh, 6 steps) to 21 s (180 k-points, 5 steps) on 16 vCPUs (Intel Xeon), summing to 36 s.", "r²SCAN+rVV10 relaxation (8 atoms, 3×3×3 k-mesh, 5 steps): 9 s on 4 vCPUs (Intel Xeon).", "r²SCAN+rVV10 single point with band energies, 3 runs (8 atoms, 48 k-points): from 4 s (bands at 75 k-points) to 6 s (bands at 83 k-points) on 16 vCPUs (Intel Xeon), summing to 16 s.", "r²SCAN+rVV10 single point with band energies (8 atoms, 48 k-points, bands at 15 k-points): 9 s on 4 vCPUs (Intel Xeon).", "Together these used 19 vCPU-minutes."]}}